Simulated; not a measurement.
{"formula": "Ca2ZrO4", "space_group": "Pbam", "property": "relaxed structure and formation energy", "method": {"name": "r²SCAN", "program": "dft", "known_error": "On oxides and halides in our tests, it missed measured formation enthalpies by 0.07 eV per atom and volumes by 1% on average. Its competing phases and elements may have used any of our builds. Put on one zero, their energies agreed within 0.13 meV per atom in nine of ten, but about one magnetic run in fifty ended in another state."}, "notes": ["A learned potential took the relaxation's first steps, and DFT finished it. No distortion of lower symmetry was looked for, except any that an order of spins or orbitals brings, so the crystal may be unstable against one.", "The hull is built from a list of measured and predicted phases of these elements, in the same method. Most of those were relaxed by a learned potential and then loosely by DFT, which in a few left the potential's cell as it was.", "In our tests the cohesive energies of 22 transition metals missed by 0.4 eV per atom on average, and a compound carries its elements' errors in proportion.", "A label such as O1 counts that element's sites, in the structure's order.", "The formation energy is relative to fcc Ca, ω-Zr (lower in r²SCAN than its usual form) and O₂ molecules.", "The gap in r²SCAN is typically 20 to 30% too narrow, by our tests."], "structure": {"cell": {"a": 5.716, "b": 9.854, "c": 3.289}, "sites": [["Ca", "4g", 0.0667, 0.3197, 0], ["Zr", "2b", 0, 0, 0.5], ["O", "4g", 0.2293, 0.0439, 0], ["O", "4h", 0.1389, 0.8055, 0.5]], "relaxed_in": "r²SCAN", "before_relaxation": {"source": "a calculated one from the Open Quantum Materials Database", "space_group": "Pbam", "cell": {"a": 5.714, "b": 9.856, "c": 3.293}, "sites": [["Ca", "4g", 0.0669, 0.3199, 0], ["Zr", "2b", 0, 0, 0.5], ["O", "4g", 0.233, 0.0436, 0], ["O", "4h", 0.1398, 0.8038, 0.5]]}}, "values": {"formation_energy_eV_per_atom": -3.494, "energy_above_hull_meV_per_atom": 0, "cohesive_energy_eV_per_atom": 6.53, "band_gap_eV": 4.37, "gap_is_direct": true, "least_direct_gap_eV": 4.37, "density_g_per_cm3": 4.22, "volume_Å3_per_atom": 13.23, "magnetic_order": "none", "dimensions_of_bonding": 3, "is_polar": false, "nearest_neighbours_Å": {"Zr–O": 2.07, "Ca–O": 2.35}, "neighbours": {"Ca": "7 O (6 at 2.35 to 2.50 and 1 at 2.87 Å)", "Zr": "6 O (2 at 2.07 and 4 at 2.15 Å) [ZrO₆ octahedron, angles 80 to 100°]", "O1": "2 Zr at 2.15 Å and 3 Ca (1 at 2.35, 1 at 2.50 and 1 at 2.87 Å)", "O2": "1 Zr at 2.07 Å and 4 Ca (2 at 2.36 and 2 at 2.37 Å)"}, "shortest_distances_of_other_pairs_Å": {"Ca–Ca": 3.17, "Zr–Zr": 3.29, "Ca–Zr": 3.46}, "lowest_mixture_of_other_formulas": [{"formula": "CaZrO3", "space_group": "Pnma", "share_of_atoms": 0.714, "formation_energy_eV_per_atom": -3.595, "structure_is_from": "the Materials Project"}, {"formula": "CaO", "space_group": "Fm-3m", "share_of_atoms": 0.286, "formation_energy_eV_per_atom": -3.219, "structure_is_from": "the Materials Project"}], "energy_above_that_mixture_meV_per_atom": -7}, "notes_on_the_results": {"notes": ["Through its 7 O, Ca shares faces with 2 Ca, edges with 3 Ca and 4 Zr, and corners with 6 Ca and 2 Zr. Through its 6 O, Zr shares edges with 8 Ca and 2 Zr, and corners with 4 Ca.", "Learned potentials relaxed some other structures of this formula and put them higher, and DFT didn't calculate them, so one may still be lower. The nearest are in space groups Pbca and I4/mmm, and are estimated to lie about 45 and 170 meV per atom higher.", "The relaxed crystal is itself among the listed phases, one built by analogy.", "No moments survive from a start with parallel spins.", "The band gap is direct, at Γ."]}, "run_times": {"relaxation_and_ground_state": ["The learned potential PET-MAD, first guess at the structure, which DFT may not use (14 atoms): 15 s on 4 vCPUs (AMD EPYC).", "r²SCAN single point, 2 runs (14 atoms): 6 s (60 k-points, spin-polarised) and 9 s (210 k-points) on 4 vCPUs (AMD EPYC 9R45).", "r²SCAN relaxation (14 atoms, 60 k-points, 5 steps): 9 s on 4 vCPUs (AMD EPYC 9R45).", "r²SCAN single point with band energies, 2 runs (14 atoms, 60 k-points): 16 s (bands at 4 k-points) and 19 s (bands at 90 k-points) on 4 vCPUs (Intel Xeon).", "Together these used 4.9 vCPU-minutes."]}}